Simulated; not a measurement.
{"formula": "Y3AuSe2", "space_group": "Immm", "property": "band gap", "method": {"name": "HSE06, without phonons or spin–orbit coupling", "program": "dft", "known_error": "In our tests HSE06 closed several narrow gaps, of up to 0.3 eV, and an optical one of 0.75 eV. A zero can also be false where the real crystal has a lower symmetry."}, "notes": ["The calculation keeps the crystal's symmetry, so it could miss a gap that needs orbitals or charges to order, or atoms to pair."], "structure": {"cell": {"a": 3.983, "b": 5.845, "c": 12.649}, "sites": [["Y", "2a", 0, 0, 0], ["Y", "4i", 0, 0, 0.3361], ["Au", "2d", 0.5, 0, 0.5], ["Se", "4j", 0.5, 0, 0.1682]], "relaxed_in": "r²SCAN+rVV10", "starting_structure": "a calculated one from the Alexandria database"}, "values": {"band_gap_eV": 0.0, "band_gap_with_spin_orbit_eV": null}, "ground_state": {"method": "r²SCAN+rVV10", "program": "dft", "energy_above_hull_meV_per_atom": 45, "band_gap_eV": 0.0, "band_gap_with_spin_orbit_eV": 0.0, "magnetic_order": "none"}, "notes_on_the_results": {"notes": ["HSE06 with spin–orbit coupling wasn't run, since so plain a metal would have no gap with it either."]}, "run_times": {"this_property": ["HSE06 single point with band energies (6 atoms, 135 k-points, bands at 13 k-points): 30 s on 16 vCPUs (AMD EPYC)."]}}